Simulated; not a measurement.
{"formula": "Ca2Au4InAl3", "space_group": "P-4m2", "property": "orbital make-up of the electronic states", "method": {"name": "r²SCAN, with Löwdin's projections of the states", "program": "our DFT code", "known_error": "In our tests on 61 crystals, our DFT code and VASP agreed within 0.05 eV on a centre and 1 point on a share nine times in ten, but another choice of orbitals often changes a share by 10 to 60% of itself, and typically moves a centre by 0.1 eV, or by 0.3 for an early metal's d and 0.7 for a metal's p."}, "notes": ["Our DFT code projects the states on free atoms' orbitals, made orthogonal by Löwdin's method, and our own script averages over energy, so counts and shares are approximate.", "A shell's centre is the mean energy of the middle 80% of its filled states, over all its element's atoms, and its marks are the means around their 10% and 90% points. Its count includes its share of the bonds, so a formally empty shell has one too.", "Energies are from the Fermi level, and states are counted down to −12 eV, or −17 for In 5s, In 5p and Al 3p. A shell may have gaps between its marks, so its centre is a mean and needn't be a level. Weight in a distant band can pull a mark far out, and the centre too.", "Densities of states are of both spins, and are converged to about 5%, except beside narrow peaks and in dips. Those at the Fermi level are averaged over about 0.1 eV, so beside a steep edge they take in its tail.", "The rest of the states lies in shells that aren't named, such as most elements' outer s, or in no orbital, as between the atoms. Most metals' empty p shells aren't projected on, so their neighbours' counts and shares take in part of that weight.", "The empty d shell of Ca is projected on for the shares, and not for the counts.", "The d shell of Ca is wide enough to take in part of the neighbours' states, so its weight at the Fermi level can be too high.", "These states are calculated without spin–orbit coupling, which would split Au 5d and In 5p."], "structure": {"cell": {"a": 4.413, "c": 10.783}, "sites": [["Ca", "2g", 0, 0.5, 0.2434], ["Au", "1a", 0, 0, 0], ["Au", "1b", 0.5, 0.5, 0], ["Au", "2g", 0, 0.5, 0.6481], ["In", "1c", 0.5, 0.5, 0.5], ["Al", "1d", 0, 0, 0.5], ["Al", "2g", 0, 0.5, 0.8786]], "relaxed_in": "r²SCAN", "starting_structure": "a calculated one from the Alexandria database"}, "values": {"filled_shells": {"Au 5d": {"electrons_per_atom": 9.6, "centre_eV": -5.34, "lower_mark_eV": -6.4, "upper_mark_eV": -4.2}, "In 5s": {"electrons_per_atom": 1.3, "centre_eV": -5.95, "lower_mark_eV": -9.0, "upper_mark_eV": -1.7}, "In 5p": {"electrons_per_atom": 2.5, "centre_eV": -3.23, "lower_mark_eV": -7.2, "upper_mark_eV": -0.4}, "Al 3p": {"electrons_per_atom": 2.6, "centre_eV": -3.16, "lower_mark_eV": -6.9, "upper_mark_eV": -0.4}}, "states_at_the_fermi_level_per_eV_per_atom": 0.38, "mean_states_per_eV_per_atom_in_ranges_from_the_fermi_level": {"−1.5 to 0 eV": 0.4, "−0.3 to 0 eV": 0.42, "0 to 0.3 eV": 0.37, "0 to 1.5 eV": 0.35}, "shares_at_the_fermi_level_percent": {"Al 3p": 40, "Ca 3d": 22, "In 5p": 12, "Au 5d": 9, "In 5s": 1, "the rest": 17}, "states_at_the_fermi_level_per_eV_per_atom_of_its_element": {"Ca 3d": 0.42, "Au 5d": 0.086, "In 5s": 0.045, "In 5p": 0.45, "Al 3p": 0.51}}, "ground_state": {"method": "r²SCAN", "program": "our DFT code", "energy_above_hull_meV_per_atom": 24, "magnetic_order": "none"}, "notes_on_the_results": {"notes": ["Within 1.5 eV of the Fermi level the density of states, per eV and atom and averaged over about 0.1 eV, is highest (0.47) at −0.35 eV. Within 1.5 eV of the Fermi level it is lowest (0.28) at +1.20 eV."]}, "run_times": {"this_property": ["Our DFT code, r²SCAN single point with density of states, 2 runs (10 atoms, 256 k-points, 1,350-point k-mesh for the density of states): 29 to 30 s each on 16 vCPUs (AMD EPYC).", "Of these, the runs added for the analysis of the shells (methods run: r²SCAN) used 7.7 vCPU-minutes.", "Of these, the runs added for the analysis of the Fermi level (methods run: r²SCAN) used 8.0 vCPU-minutes.", "A calculation may also rest on runs that weren't added for it."]}}